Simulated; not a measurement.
{"formula": "TlPTeO5", "space_group": "P-1", "property": "relaxed structure and formation energy", "method": {"name": "r²SCAN", "program": "our DFT code", "known_error": "On oxides and halides in our tests, it missed measured formation enthalpies by 0.07 eV per atom and volumes by 1% on average. Its competing phases and elements may have used any of our builds. Put on one zero, their energies agreed within 0.13 meV per atom in nine of ten, but about one magnetic run in fifty ended in another state."}, "notes": ["A learned potential took the relaxation's first steps, and DFT finished it. No distortion of lower symmetry was looked for, except any that an order of spins or orbitals brings, so the crystal may be unstable against one.", "The values with spin–orbit coupling rest on a further run, with no atom moved. All the others leave it out. In our tests on six compounds, our DFT code and VASP differed by 0.01 eV per atom on average in the coupling's effect on the formation energy.", "The hull is built from a list of measured and predicted phases of these elements, in the same method. Most of those were relaxed by a learned potential and then loosely by DFT, which in a few left the potential's cell as it was.", "Without spin–orbit coupling, which lowers free atoms of Tl, Pb, Bi and Po, the cohesive energy is too high.", "A label such as O1 counts that element's sites, in the structure's order.", "Our list of phases has no other structure of this formula, so none was compared.", "The gap in r²SCAN is typically 20 to 30% too narrow, by our tests."], "structure": {"cell": {"a": 6.541, "b": 6.898, "c": 7.413, "alpha": 115.97, "beta": 101.5, "gamma": 106.4}, "sites": [["Tl", "2i", 0.1489, 0.3199, 0.332], ["P", "2i", 0.1453, 0.3304, 0.8179], ["Te", "2i", 0.433, 0.8506, 0.245], ["O", "2i", 0.0912, 0.8155, 0.1949], ["O", "2i", 0.1424, 0.4873, 0.7274], ["O", "2i", 0.2366, 0.1434, 0.7039], ["O", "2i", 0.3037, 0.4838, 0.0655], ["O", "2i", 0.4343, 0.8003, 0.4775]], "relaxed_in": "r²SCAN", "before_relaxation": {"source": "a guess, made by putting other elements into another crystal's structure, and relaxing or resizing it with learned potentials", "space_group": "P-1", "cell": {"a": 6.544, "b": 6.875, "c": 7.488, "alpha": 115.41, "beta": 100.97, "gamma": 107.28}, "sites": [["Tl", "2i", 0.1554, 0.3264, 0.3435], ["P", "2i", 0.1436, 0.3341, 0.8204], ["Te", "2i", 0.4349, 0.8488, 0.2467], ["O", "2i", 0.0949, 0.8172, 0.1945], ["O", "2i", 0.1428, 0.4971, 0.7358], ["O", "2i", 0.235, 0.1507, 0.7052], ["O", "2i", 0.3, 0.4816, 0.0641], ["O", "2i", 0.4318, 0.7948, 0.4743]]}}, "values": {"formation_energy_eV_per_atom": -1.665, "energy_above_hull_meV_per_atom": 0, "cohesive_energy_eV_per_atom": 4.41, "band_gap_eV": 3.92, "gap_is_direct": false, "least_direct_gap_eV": 4.11, "density_g_per_cm3": 5.5, "volume_Å3_per_atom": 16.71, "magnetic_order": "none", "formation_energy_with_spin_orbit_eV_per_atom": -1.633, "band_gap_with_spin_orbit_eV": 3.85, "least_direct_gap_with_spin_orbit_eV": 4.0, "dimensions_of_bonding": 3, "is_polar": false, "nearest_neighbours_Å": {"P–O": 1.5, "Te–O": 1.9, "Tl–O": 2.65}, "neighbours": {"Tl": "5 O at 2.65 to 3.05 Å [2 more O at 3.30 to 3.33 Å]", "P": "4 O (1 at 1.50, 2 at 1.55 and 1 at 1.58 Å)", "Te": "5 O at 1.90 to 2.13 Å", "O1 and O4": "1 P at 1.55 to 1.58 Å, 1 Te at 2.07 to 2.12 Å (P–O–Te 123 to 144°) and 1 Tl at 2.88 to 3.05 Å", "O2": "1 P at 1.50 Å and 2 Tl at 2.65 and 2.68 Å", "O3": "1 P at 1.55 Å and 1 Te at 2.10 Å (P–O–Te 133°)", "O5": "2 Te at 1.90 and 2.13 Å (104° apart) and 1 Tl at 2.86 Å"}, "shortest_distances_of_other_pairs_Å": {"Tl–Tl": 3.93}, "lowest_mixture_of_other_formulas": [{"formula": "P2Te4O13", "space_group": "P2_1/c", "share_of_atoms": 0.594, "formation_energy_eV_per_atom": -1.542, "structure_is_from": "the Materials Project"}, {"formula": "Tl3PO4", "space_group": "P6_3", "share_of_atoms": 0.25, "formation_energy_eV_per_atom": -1.68, "structure_is_from": "the Materials Project"}, {"formula": "TlPO3", "space_group": "P-42_1c", "share_of_atoms": 0.156, "formation_energy_eV_per_atom": -1.987, "structure_is_from": "the Materials Project"}], "energy_above_that_mixture_meV_per_atom": -19}, "notes_on_the_results": {"notes": ["Through its 5 O, Tl shares edges with 1 Tl and 1 Te, and corners with 4 P and 2 Te. Through its 4 O, P shares corners with 4 Tl and 3 Te. Through its 5 O, Te shares edges with 1 Tl and 1 Te, and corners with 2 Tl and 3 P.", "The formation energy is relative to hcp Tl, black P (measured enthalpies usually start from red P or else from white P, which lies higher), trigonal Te and O₂ molecules.", "The relaxed crystal is itself among the listed phases, one built by analogy with a form of NaPTeO₅.", "No moments survive from a start with parallel spins.", "The band gap is indirect, from a point near k = (0.11, 0.31, −0.47) to a point near k = (0.29, −0.3, 0.56). The least direct gap lies at a point near k = (0.22, −0.23, 0.51). Here k is in the reciprocal axes of the conventional cell."]}, "run_times": {"relaxation_and_ground_state": ["The learned potential PET-MAD, first guess at the structure, which DFT may not use (16 atoms): 16 s on 4 vCPUs (AMD EPYC).", "Our DFT code, r²SCAN single point (16 atoms, 36 k-points, spin-polarised): 7 s on 16 vCPUs (AMD EPYC).", "Our DFT code, r²SCAN single point (16 atoms, 3×3×3 k-mesh): 7 s on 4 vCPUs (Intel Xeon).", "Our DFT code, r²SCAN relaxation, 2 runs (16 atoms): 9 s (150 k-points, 2 steps) and 15 s (36 k-points, 12 steps) on 16 vCPUs (AMD EPYC).", "Our DFT code, r²SCAN single point with band energies, 3 runs (16 atoms, 36 k-points): from 7 s (bands at 68 k-points) to 9 s (bands at 156 k-points) on 16 vCPUs (AMD EPYC), summing to 23 s.", "Our DFT code, r²SCAN+SOC single point with band energies (16 atoms, 3×3×3 k-mesh, bands at 15 k-points): 12 s on 16 vCPUs (AMD EPYC).", "Together these used 19 vCPU-minutes."]}}